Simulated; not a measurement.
{"formula": "Ca3LaSi8", "space_group": "P-4m2", "property": "relaxed structure and formation energy", "method": {"name": "r²SCAN", "program": "dft", "known_error": "On alloys and other crystals with few anions or none in our tests, it missed measured formation enthalpies by 0.05 eV per atom and volumes by 1.5% on average. Its competing phases and elements may have used any of our builds. Put on one zero, their energies agreed within 0.13 meV per atom in nine of ten, but about one magnetic run in fifty ended in another state."}, "notes": ["A learned potential took the relaxation's first steps, and DFT finished it. No distortion of lower symmetry was looked for, except any that an order of spins or orbitals brings, so the crystal may be unstable against one.", "The hull is built from a list of measured and predicted phases of these elements, in the same method. Most of those were relaxed by a learned potential and then loosely by DFT, which in a few left the potential's cell as it was.", "The states at the Fermi level are averaged over about 0.1 eV.", "A label such as Ca1 counts that element's sites, in the structure's order.", "The formation energy is relative to fcc Ca, double hcp La and diamond Si.", "Our list of phases has no other structure of this formula, so none was compared.", "The relaxed crystal is itself among the listed phases, one from the Materials Project."], "values": {"formation_energy_eV_per_atom": -0.49, "energy_above_hull_meV_per_atom": 10, "cohesive_energy_eV_per_atom": 4.45, "band_gap_eV": 0.0, "states_at_fermi_level_per_eV_per_atom": 0.27, "unenhanced_sommerfeld_coefficient_mJ_per_K2_per_mol_of_atoms": 0.65, "density_g_per_cm3": 3.2, "volume_Å3_per_atom": 20.94, "magnetic_order": "none", "dimensions_of_bonding": 3, "is_polar": false, "nearest_neighbours_Å": {"Si–Si": 2.29, "Ca–Si": 3.06, "La–Si": 3.11}, "neighbours": {"Ca1 and Ca2": "12 Si at 3.06 to 3.27 Å", "La": "12 Si (4 at 3.11 and 8 at 3.27 Å)", "Si1": "3 Si (1 at 2.31 and 2 at 2.42 Å), 2 Ca at 3.12 Å and 4 La at 3.27 Å", "Si2 and Si4": "3 Si at 2.29 to 2.40 Å and 6 Ca at 3.06 to 3.26 Å", "Si3": "3 Si (1 at 2.29 and 2 at 2.42 Å), 2 La at 3.11 Å and 4 Ca at 3.27 Å"}, "shortest_distances_of_other_pairs_Å": {"Ca–Ca": 3.96}, "lowest_mixture_of_other_formulas": [{"formula": "CaSi2", "space_group": "R-3m", "share_of_atoms": 0.5, "formation_energy_eV_per_atom": -0.431, "structure_is_from": "the Materials Project"}, {"formula": "CaLaSi4", "space_group": "I-4m2", "share_of_atoms": 0.5, "formation_energy_eV_per_atom": -0.568, "structure_is_from": "the Materials Project"}], "energy_above_that_mixture_meV_per_atom": 10}, "structure": {"cell": {"a": 4.319, "c": 13.467}, "sites": [["Ca", "1a", 0, 0, 0], ["Ca", "2g", 0, 0.5, 0.2465], ["La", "1c", 0.5, 0.5, 0.5], ["Si", "2e", 0, 0, 0.4142], ["Si", "2f", 0.5, 0.5, 0.0851], ["Si", "2g", 0, 0.5, 0.6667], ["Si", "2g", 0, 0.5, 0.837]], "relaxed_in": "r²SCAN", "before_relaxation": {"source": "a calculated one from the Materials Project", "space_group": "P-4m2", "cell": {"a": 4.314, "c": 13.506}, "sites": [["Ca", "1a", 0, 0, 0], ["Ca", "2g", 0, 0.5, 0.2491], ["La", "1c", 0.5, 0.5, 0.5], ["Si", "2e", 0, 0, 0.4148], ["Si", "2f", 0.5, 0.5, 0.0849], ["Si", "2g", 0, 0.5, 0.6647], ["Si", "2g", 0, 0.5, 0.8351]]}}, "notes_on_the_results": {"notes": ["No moments survive from a start with parallel spins."]}, "run_times": {"relaxation_and_ground_state": ["The learned potential PET-MAD, first guess at the structure, which DFT may not use (12 atoms): 17 s on 4 vCPUs (AMD EPYC).", "r²SCAN single point, 4 runs (12 atoms): from 11 s (128 k-points, spin-polarised, light settings) to 24 s (384 k-points) on 4 vCPUs (Intel Xeon), summing to 64 s.", "r²SCAN relaxation (12 atoms, 144 k-points, 5 steps): 6 s on 16 vCPUs (AMD EPYC).", "r²SCAN single point with band energies (12 atoms, 243 k-points, bands at 111 k-points): 64 s on 4 vCPUs (Intel Xeon Platinum 8259CL).", "Together these used 11 vCPU-minutes."]}}